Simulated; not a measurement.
{"formula": "CaMoO3", "space_group": "P2_1/c", "property": "Bader charges", "method": {"name": "r²SCAN+U (U = 2.7 eV on Mo), with Bader's analysis of the density", "program": "our DFT code", "known_error": "In our tests on over 100 crystals, our DFT code's and VASP's mean charges of an element differed by 0.01 e in the median, and by about 0.3 e at most, in perchlorates, where our DFT code's match a calculation with all the electrons."}, "notes": ["A Bader charge is not an oxidation state: in a salt it's usually smaller, and in an alloy it also counts how the atoms share the space.", "Our own script averages the atoms' charges, and gives any maximum of the density on a bond between two like atoms of a non-metal or metalloid to those atoms.", "The remaining notes are on the crystal's structure and ground state.", "The gap in r²SCAN+U may be too narrow, but a U on Mo or W can also open a gap in a crystal that is really a metal.", "r²SCAN+U can choose the wrong magnetic order, or give one to a crystal that really has none."], "structure": {"cell": {"a": 7.711, "b": 5.466, "c": 5.692, "beta": 89.97}, "sites": [["Ca", "4e", 0.2502, 0.0164, 0.4458], ["Mo", "2a", 0, 0, 0], ["Mo", "2b", 0.5, 0, 0], ["O", "4e", 0.0486, 0.2037, 0.6957], ["O", "4e", 0.2503, 0.5951, 0.5308], ["O", "4e", 0.4482, 0.1933, 0.709]], "relaxed_in": "r²SCAN+U (U = 2.7 eV on Mo)", "starting_structure": "a calculated one from the Alexandria database"}, "values": {"mean_charges_e": {"Ca": 1.6, "Mo": 2.33, "O": -1.31}, "mean_basin_volumes_Å3": {"Ca": 11.4, "Mo": 10.4, "O": 12.7}}, "ground_state": {"method": "r²SCAN+U", "program": "our DFT code", "energy_above_hull_meV_per_atom": 0, "magnetic_order": "antiferromagnetic"}, "notes_on_the_results": {"notes": ["The remaining notes are on the crystal's structure and ground state.", "The crystal's structure is within 0.1 Å of space group Pnma."]}, "run_times": {"this_property": ["Our DFT code, r²SCAN+U single point with Bader charges (20 atoms, 160 k-points, spin-polarised): 59 s on 16 vCPUs (AMD EPYC)."]}}